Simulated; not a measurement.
{"material": "amorphous SiO₂/largely crystalline HfO₂ with an oxide layer of 50% B and 50% Ba, at 10.9×10¹⁴ cations/cm²", "family": "thinner and thicker dipole layers between amorphous silica and largely crystalline hafnia", "design": {"dopant": "B", "codopant": "Ba", "share": 50, "cations": 12}, "added_cations_1e14_per_cm2": {"B": 5.44, "Ba": 5.44}, "method": "Learned potentials made this structure. NEP89 quenched the two films, and PET-MAD relaxed them, and then, with every mass set to 25 u, melted the middle of the stack at 5000 K, held it at 3200 K for 4.5 ps, cooled it to 1400 K in 9 ps and then to 100 K, and relaxed it. r²SCAN at 500 eV (PAW, Γ point, dipole correction) then relaxed it for up to 12 steps, towards 0.12 eV/Å. Atoms tagged 0 stayed where the potentials put them, and those tagged 2 moved as one body. The undoped stacks' and crystalline oxides' values were calculated beforehand in the DFT code, with the same PAW files. A threshold shift is the vacuum step of a blank, which is the same stack with a layer of HfO₂, less this stack's. The blank's layer has as many cations as this one. What HSE06 adds to the blank is taken from a blank with eight. No cell was tested for whether bonds still join the silica to the hafnia.", "check_against_measurements": "At this dose the method failed its check. With La, Al and Y, mean shifts from the blank were 0.37 V off, where predicting no shift gives 0.29, though the three came out in the measured order. From the stack with no layer, which wasn't the check's zero, they were 0.20 V off. The measured values were interpolated or scaled from other doses, and the other elements and quantities are unchecked at this one. No measured shift was compared for B. No measured shift was compared for Ba.", "limits": "There is no silicon channel, gate metal or fixed charge, and the layer was put at the interface by hand. The potentials have no explicit long-range electrostatics. PET-MAD's energies favour large dipoles more than r²SCAN's do, so it probably exaggerates differences between layers. The slab's free faces can set its gap. The melt's height is fixed by an assumed volume for each oxide, which the added thickness mostly repeats.", "note": "This is one small glass. Its step scatters from glass to glass by 0.6 to 1.2 V, depending on the layer, so only the mean of many is a prediction. A state's shares are as the DFT code divides it among the atoms, and another division would give other shares.", "zero_of_the_shifts": "The blank only adds HfO₂ to HfO₂, which should shift nothing, yet its vacuum step lies 0.41 ± 0.05 V from that of the stack with no layer, for an unknown cause. So the zero of these shifts is unsure by about that much, and those from the blank were mostly more negative than the measured ones.", "threshold_shift_of_all_cells_V": {"mean": -1.171, "standard_error": 0.091, "cells": 126, "mean_from_the_stack_with_no_layer": -0.758}, "r2SCAN": {"vacuum_step_hafnia_less_silica_eV": -1.226, "slab_gap_eV": 3.818, "highest_filled_state_shares": {"O": 0.93, "Si": 0.05, "Hf": 0.0, "Ba": 0.01, "B": 0.0}, "lowest_empty_state_shares": {"O": 0.39, "Si": 0.0, "Hf": 0.6, "Ba": 0.0, "B": 0.0}, "threshold_shift_V": -0.446, "largest_force_left_eV_per_angstrom": 0.093, "dopants": {"B": {"effective_coordination_number": 2.96, "oxygen_bond_angstrom": 1.375, "share_of_its_oxygens_on_Si": 0.29, "share_of_its_oxygens_on_Hf": 0.53}, "Ba": {"effective_coordination_number": 5.75, "oxygen_bond_angstrom": 2.69, "share_of_its_oxygens_on_Si": 0.39, "share_of_its_oxygens_on_Hf": 0.55}}, "Si_O_Si_bridges": 42, "oxygens_on_one_Si": 12, "O_O_bonds": 0}, "structure_from_the_learned_potentials": {"cell_angstrom": [10.5, 10.5, 31.0], "elements": "O O O O O Si Si O Si Si Si Si O O O O O O Si O O O Si O Si Si O Si Si O O O O O O Si O O O O Si O O O O Si Si Si O O O Si Si Si O O O O O O O Si O O O Si O O Si Si O O Hf O O O Hf Hf O O O O Hf O O Hf O O Hf O Hf O O O Hf O O O O O Hf Hf O O O O O O O Hf O O O O O O O Hf Hf Hf Hf O O O O O Hf O O Hf Hf O O Hf Hf O O Hf Hf O Hf Hf O O O O O Ba B B O O Ba B Ba O B Ba O Ba O B O O Ba O O B O O O", "tags": "000111011101001011000011101100111010001100010100101011000010011110001111122112112121112111222211122221122222211211121122211122222212112112111221111111111111111111111111111", "positions_angstrom": [[0.65, 7.372, 8.92], [7.923, 1.244, 9.148], [8.606, 9.774, 6.135], [2.808, 2.08, 13.943], [7.924, 6.88, 14.8], [7.298, 7.408, 10.16], [7.054, 9.508, 6.578], [7.235, 6.359, 11.399], [8.234, 2.824, 9.507], [5.845, 5.625, 11.817], [3.577, 5.791, 7.51], [4.537, 9.129, 13.884], [9.646, 9.429, 8.443], [1.666, 3.479, 5.583], [8.82, 8.031, 10.371], [0.365, 2.667, 7.682], [0.587, 2.722, 12.547], [3.382, 9.534, 10.366], [6.63, 6.561, 7.313], [2.725, 1.775, 7.205], [2.504, 6.864, 6.911], [7.392, 6.573, 8.758], [3.59, 1.304, 15.17], [1.902, 0.568, 11.9], [6.957, 3.04, 12.141], [6.426, 0.661, 8.886], [5.548, 0.441, 10.196], [9.911, 3.64, 11.853], [10.016, 9.482, 6.875], [9.395, 3.806, 5.811], [9.619, 3.08, 10.331], [10.342, 5.132, 12.113], [5.969, 8.362, 10.336], [0.58, 0.2, 6.692], [0.658, 9.207, 10.685], [1.262, 1.297, 7.695], [8.175, 3.65, 8.124], [7.003, 2.709, 5.884], [7.042, 3.281, 10.516], [4.974, 5.385, 10.481], [0.353, 3.848, 6.535], [1.536, 0.612, 9.123], [5.041, 6.431, 7.602], [5.039, 9.654, 12.442], [3.737, 4.37, 6.765], [7.402, 8.367, 14.713], [5.783, 1.675, 6.194], [3.136, 2.977, 6.2], [8.533, 3.262, 12.701], [4.432, 2.27, 5.466], [5.765, 8.622, 14.807], [7.929, 3.869, 6.537], [3.322, 5.322, 10.523], [1.919, 10.269, 10.484], [6.676, 9.743, 8.151], [6.801, 7.912, 6.408], [5.627, 1.62, 7.828], [6.175, 0.134, 5.752], [4.962, 6.606, 12.773], [0.434, 5.36, 7.152], [0.163, 8.031, 6.458], [10.187, 8.48, 9.598], [3.33, 8.066, 13.456], [6.152, 4.341, 12.723], [6.38, 3.764, 20.756], [0.928, 6.899, 7.364], [2.892, 5.455, 8.942], [7.207, 5.324, 6.426], [4.972, 9.586, 10.841], [1.46, 1.511, 13.139], [2.738, 4.154, 11.371], [1.457, 5.631, 19.391], [0.626, 1.741, 16.31], [1.458, 0.085, 23.521], [10.202, 8.19, 25.531], [0.085, 3.8, 21.042], [4.883, 4.768, 21.512], [3.205, 1.501, 24.004], [3.35, 6.602, 21.871], [6.439, 1.686, 12.686], [6.707, 0.132, 25.475], [8.103, 9.284, 15.978], [10.203, 6.75, 24.007], [3.146, 3.631, 18.021], [0.493, 2.772, 18.14], [10.104, 2.242, 19.916], [4.954, 7.864, 23.717], [6.758, 1.286, 21.82], [1.667, 10.499, 21.392], [5.954, 5.159, 16.989], [4.955, 9.338, 25.106], [8.466, 5.336, 23.521], [3.204, 0.132, 25.477], [8.451, 7.862, 23.719], [1.282, 4.738, 17.576], [3.159, 1.202, 22.012], [6.08, 10.482, 19.471], [6.701, 8.19, 25.534], [4.954, 2.616, 23.714], [6.706, 5.381, 25.476], [4.955, 4.087, 25.104], [1.568, 5.155, 21.311], [5.616, 2.292, 17.882], [10.207, 5.381, 25.481], [3.205, 5.382, 25.479], [3.205, 8.192, 25.531], [8.466, 0.084, 23.521], [1.457, 5.334, 23.522], [10.207, 0.13, 25.479], [3.442, 1.718, 18.606], [8.505, 0.838, 19.894], [8.455, 2.613, 23.719], [8.472, 3.234, 19.232], [0.022, 6.756, 21.756], [9.115, 8.478, 20.947], [1.454, 7.863, 23.72], [0.956, 8.704, 20.676], [4.384, 5.235, 17.952], [3.203, 6.752, 24.006], [6.702, 6.752, 24.007], [1.455, 9.337, 25.106], [7.228, 2.289, 16.113], [6.316, 9.167, 21.62], [10.24, 6.046, 17.21], [4.959, 0.089, 23.52], [10.207, 2.94, 25.528], [8.455, 9.336, 25.106], [6.703, 2.942, 25.53], [1.458, 2.613, 23.717], [1.457, 4.086, 25.106], [8.098, 10.138, 21.439], [3.207, 2.941, 25.53], [6.303, 6.483, 21.835], [4.929, 0.349, 21.43], [6.704, 1.503, 24.005], [10.218, 8.384, 16.755], [2.797, 6.042, 17.03], [8.458, 4.086, 25.105], [4.916, 7.732, 20.976], [3.584, 9.357, 21.045], [6.804, 2.129, 19.629], [10.206, 1.5, 24.004], [4.956, 5.337, 23.52], [4.637, 1.913, 20.134], [0.739, 3.649, 15.781], [2.564, 1.283, 16.499], [0.57, 0.921, 14.367], [8.229, 0.93, 14.158], [5.98, 2.224, 16.536], [5.144, 9.709, 18.811], [9.855, 0.219, 16.764], [7.961, 9.072, 13.388], [2.161, 8.378, 18.25], [10.445, 7.048, 16.259], [8.119, 4.71, 15.887], [5.082, 8.348, 19.01], [10.378, 7.987, 21.121], [8.378, 5.482, 20.59], [1.761, 0.992, 19.613], [2.039, 4.86, 13.696], [3.11, 3.958, 21.362], [9.369, 9.456, 16.502], [4.908, 2.07, 15.618], [4.106, 10.319, 18.128], [9.878, 7.471, 12.893], [3.772, 10.269, 14.74], [10.349, 0.96, 21.703], [3.732, 7.151, 12.501], [2.943, 6.735, 11.474], [0.517, 6.831, 15.089], [4.742, 5.91, 19.803]]}, "structure_after_r2SCAN": {"cell_angstrom": [10.5, 10.5, 31.0], "elements": "O O O O O Si Si O Si Si Si Si O O O O O O Si O O O Si O Si Si O Si Si O O O O O O Si O O O O Si O O O O Si Si Si O O O Si Si Si O O O O O O O Si O O O Si O O Si Si O O Hf O O O Hf Hf O O O O Hf O O Hf O O Hf O Hf O O O Hf O O O O O Hf Hf O O O O O O O Hf O O O O O O O Hf Hf Hf Hf O O O O O Hf O O Hf Hf O O Hf Hf O O Hf Hf O Hf Hf O O O O O Ba B B O O Ba B Ba O B Ba O Ba O B O O Ba O O B O O O", "tags": "000111011101001011000011101100111010001100010100101011000010011110001111122112112121112111222211122221122222211211121122211122222212112112111221111111111111111111111111111", "positions_angstrom": [[0.65, 7.372, 8.92], [7.923, 1.244, 9.148], [8.606, 9.774, 6.135], [2.613, 1.878, 13.974], [7.737, 6.545, 14.611], [7.286, 7.374, 10.168], [7.054, 9.508, 6.578], [7.19, 6.291, 11.37], [8.212, 2.82, 9.498], [5.815, 5.532, 11.792], [3.577, 5.791, 7.51], [4.421, 8.923, 13.79], [9.646, 9.429, 8.443], [1.666, 3.479, 5.583], [8.81, 7.995, 10.372], [0.365, 2.667, 7.682], [0.492, 2.509, 12.52], [3.375, 9.454, 10.249], [6.63, 6.561, 7.313], [2.725, 1.775, 7.205], [2.504, 6.864, 6.911], [7.392, 6.573, 8.758], [3.419, 1.045, 15.133], [1.969, 0.466, 11.851], [6.891, 2.938, 12.114], [6.426, 0.661, 8.886], [5.545, 0.397, 10.191], [9.853, 3.489, 11.879], [10.016, 9.482, 6.875], [9.395, 3.806, 5.811], [9.589, 3.052, 10.321], [10.284, 4.964, 12.212], [5.956, 8.312, 10.294], [0.58, 0.2, 6.692], [0.645, 9.188, 10.668], [1.262, 1.297, 7.695], [8.175, 3.65, 8.124], [7.003, 2.709, 5.884], [7.004, 3.241, 10.502], [4.932, 5.231, 10.482], [0.353, 3.848, 6.535], [1.536, 0.612, 9.123], [5.041, 6.431, 7.602], [4.943, 9.507, 12.38], [3.737, 4.37, 6.765], [7.231, 8.036, 14.563], [5.783, 1.675, 6.194], [3.136, 2.977, 6.2], [8.469, 3.059, 12.688], [4.432, 2.27, 5.466], [5.613, 8.348, 14.706], [7.929, 3.869, 6.537], [3.276, 5.171, 10.506], [1.929, 10.206, 10.428], [6.676, 9.743, 8.151], [6.801, 7.912, 6.408], [5.627, 1.62, 7.828], [6.175, 0.134, 5.752], [4.882, 6.489, 12.721], [0.434, 5.36, 7.152], [0.163, 8.031, 6.458], [10.168, 8.464, 9.593], [3.191, 7.893, 13.38], [6.168, 4.274, 12.728], [6.073, 2.914, 20.694], [0.928, 6.899, 7.364], [2.892, 5.455, 8.942], [7.207, 5.324, 6.426], [4.944, 9.522, 10.778], [1.345, 1.282, 13.087], [2.685, 3.986, 11.324], [1.101, 4.976, 19.313], [0.419, 1.232, 16.174], [1.091, -0.82, 23.381], [9.835, 7.285, 25.391], [-0.228, 2.967, 20.902], [4.542, 3.921, 21.357], [2.838, 0.596, 23.864], [3.001, 5.73, 21.725], [6.3, 1.606, 12.641], [6.34, -0.774, 25.336], [7.902, 8.9, 15.853], [9.836, 5.845, 23.868], [2.871, 3.0, 17.975], [0.274, 2.118, 18.049], [9.8, 1.425, 19.764], [4.587, 6.959, 23.577], [6.406, 0.401, 21.688], [1.292, 9.668, 21.266], [5.645, 4.49, 16.731], [4.588, 8.432, 24.966], [8.099, 4.431, 23.382], [2.838, -0.773, 25.337], [8.084, 6.957, 23.58], [0.982, 4.118, 17.502], [2.797, 0.346, 21.87], [5.735, 9.68, 19.318], [6.334, 7.285, 25.394], [4.587, 1.711, 23.574], [6.339, 4.476, 25.336], [4.588, 3.182, 24.965], [1.233, 4.329, 21.182], [5.352, 1.656, 17.814], [9.84, 4.476, 25.341], [2.838, 4.477, 25.339], [2.838, 7.287, 25.392], [8.099, -0.821, 23.382], [1.09, 4.429, 23.382], [9.84, -0.775, 25.339], [3.064, 1.054, 18.562], [8.186, -0.002, 19.755], [8.088, 1.708, 23.579], [8.175, 2.412, 19.143], [-0.349, 5.906, 21.641], [8.734, 7.601, 20.796], [1.087, 6.958, 23.581], [0.576, 7.872, 20.592], [4.115, 4.577, 17.759], [2.836, 5.847, 23.866], [6.335, 5.846, 23.868], [1.088, 8.432, 24.967], [7.034, 1.837, 16.093], [5.951, 8.311, 21.438], [9.998, 5.498, 17.081], [4.592, -0.816, 23.381], [9.84, 2.035, 25.389], [8.088, 8.431, 24.966], [6.336, 2.037, 25.39], [1.091, 1.708, 23.577], [1.09, 3.181, 24.966], [7.743, 9.285, 21.277], [2.84, 2.036, 25.391], [5.931, 5.626, 21.716], [4.566, -0.5, 21.285], [6.337, 0.598, 23.866], [9.894, 7.849, 16.737], [2.491, 5.361, 16.869], [8.091, 3.181, 24.966], [4.562, 6.893, 20.818], [3.21, 8.506, 20.897], [6.495, 1.31, 19.522], [9.839, 0.595, 23.865], [4.589, 4.432, 23.38], [4.321, 1.104, 20.036], [0.423, 3.138, 15.683], [2.374, 0.847, 16.414], [0.424, 0.511, 14.183], [8.017, 0.614, 14.056], [5.776, 1.807, 16.495], [4.75, 8.966, 18.667], [9.698, -0.291, 16.659], [7.804, 8.784, 13.262], [1.828, 7.666, 18.21], [10.188, 6.549, 16.19], [7.828, 4.289, 15.535], [4.643, 7.591, 18.833], [10.001, 7.134, 21.002], [8.035, 4.64, 20.491], [1.381, 0.208, 19.496], [1.954, 4.611, 13.742], [2.764, 3.125, 21.123], [9.148, 8.973, 16.42], [4.711, 1.855, 15.552], [3.713, 9.645, 18.047], [9.873, 7.336, 12.866], [3.676, 10.055, 14.638], [9.99, 0.13, 21.58], [3.632, 6.981, 12.445], [2.855, 6.563, 11.426], [0.321, 6.431, 15.031], [4.487, 5.102, 19.655]]}, "run_times": ["melt and quench of 2 cells with the learned potential PET-MAD, 64 runs (171 atoms): 2,115 to 7,243 s each on 4 vCPUs (AMD EPYC, Intel Xeon).", "r²SCAN relaxation, 126 runs (171 atoms): 145 to 894 s each on 16 vCPUs (AMD EPYC, Intel Xeon).", "HSE06 single point, 4 runs (171 atoms): 556 to 896 s each on 16 vCPUs (AMD EPYC, Intel Xeon)."]}